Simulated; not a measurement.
{"formula": "SnGeTe2", "space_group": "R3m", "property": "point defect", "of": {"defect": "In on Sn's site"}, "method": {"name": "HSE06 supercell at one k-point, with the atoms held where r²SCAN+rVV10 left them after a search in PBEsol, and corrected for its size", "program": "VASP 6.6.1, with our DFT code for the band gap and the permittivities, and pydefect 0.10.1 for the correction", "known_error": "Twenty donors' levels were 0.13 eV from measured ones on average, but the eight deeper than 0.1 eV were 0.3 off and the worst 1.2."}, "notes": ["Charges from +1 to −1 were calculated, in a supercell of 48 atoms whose images lie 12.0 Å apart. There, at one mean-value k-point, away from Γ, VASP relaxed six defect structures with PBEsol, and then, with r²SCAN+rVV10, the best at each charge that the defect held. A relaxation stops, often at its first step in the second functional, once it is predicted to gain under 4 meV more in the first or 8 meV in the second, and that gain is counted. One that runs out of steps may have up to 50 meV left. The size correction (after Kumagai and Oba) uses a static permittivity of 23 to 30 by axis.", "Only the nearest neighbours are listed, so longer bonds may be left out.", "A shallow level's depth isn't the hybrid's own, since the model takes its mass and permittivity from the study in r²SCAN.", "The remaining notes are on the crystal's structure and ground state.", "With spin–orbit coupling a gap in r²SCAN+rVV10 is usually too narrow, so it needn't be nearer the real one than the gap without."], "caution": "The crystal's structure or ground state is in some doubt; see the notes after the results.", "structure": {"cell": {"a": 4.184, "c": 24.708}, "sites": [["Sn", "3a", 0, 0, 0], ["Ge", "3a", 0, 0, 0.1752], ["Te", "3a", 0, 0, 0.5974], ["Te", "3a", 0, 0, 0.7841]], "relaxed_in": "r²SCAN+rVV10", "starting_structure": "a calculated one from the Alexandria database"}, "values": {"host_band_gap_eV": 0.28, "stable_charges": [0, -1], "transition_levels": [{"charges": "0/-1", "above_valence_band_eV": 0.0, "below_conduction_band_eV": 0.28, "kind": "shallow acceptor"}]}, "ground_state": {"method": "r²SCAN+rVV10", "program": "our DFT code", "energy_above_hull_meV_per_atom": 63, "magnetic_order": "none"}, "notes_on_the_results": {"notes": ["VASP then ran HSE06 on two of the defect's structures and on the perfect cell, with the atoms held. Those are the states that were stable in r²SCAN or might become so, and the hybrid hasn't tested any other charge. The valence-band top is the perfect cell's highest level, moved by r²SCAN's step from its k-point to the true top, and the gap of 0.3 eV is HSE06's by our DFT code. Spin–orbit coupling is left out, and may narrow that gap by up to a few tenths of an eV.", "As the Fermi level rises through the gap, the defect's charge goes from 0 to −1. (0/−1) is shallow: no deeper state of its hole was found, and a hydrogen-like model with a calculated band mass of 0.4 free-electron masses binds it by under 0.01 eV. No positive state was found to be stable in the gap.", "Counting from the valence-band top, the study from r²SCAN+rVV10's energies, in the same gap, has (0/−1) shallow, under 0.01 eV from the valence-band top by a hydrogen-like model.", "At a charge of −1, it has 6 Te at 3.13 to 3.65 Å, where Sn had 4 Te at 2.96 to 3.77 Å.", "The remaining notes are on the crystal's structure and ground state.", "Another structure of this formula, one from Alexandria in space group R-3m, lies 27 meV per atom below the crystal.", "In r²SCAN+rVV10, a gap as narrow as this crystal's is often half the real one, or less."]}, "run_times": {"this_property": ["Our DFT code, r²SCAN single point, 2 runs (4 atoms): 3 s (100 k-points) and 6 s (392 k-points) on 4 vCPUs (AMD EPYC).", "Our DFT code, r²SCAN single point with band energies, 6 runs (4 atoms): from 4 s (242 k-points, bands at 9 k-points) to 9 s (242 k-points, bands at 151 k-points) on 4 vCPUs (AMD EPYC), summing to 40 s.", "Our DFT code, HSE06 single point with band energies (4 atoms, 196 k-points, bands at 7 k-points): 1.7 min on 16 vCPUs (AMD EPYC).", "Our DFT code, r²SCAN DFPT Γ-point phonons, permittivity and Born charges with their ground state (4 atoms, 242 k-points, 1,024-point k-mesh for the density and further k-points of its own for the field's response): 35 s on 16 vCPUs (AMD EPYC).", "pydefect, finite-size charge corrections, 6 runs: 2 to 3 s each on 4 vCPUs, summing to 16 s.", "Its runs, timed or not, include those on the perfect crystal, and the semilocal search for the defect's structures."]}}